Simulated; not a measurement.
{"formula": "Mn(NO3)2", "space_group": "Pa-3", "property": "orbital make-up of the electronic states", "method": {"name": "r²SCAN+U (U = 1.7 eV on Mn), with Löwdin's projections of the states", "program": "our DFT code", "known_error": "In our tests on eleven compounds of Cr to Ni, VASP's U, which acts on other orbitals than our DFT code's, gave the d states 1 to 9 points more of the valence edge, in one made the lowest empty state another band's, and moved the d states' centre up by up to 0.4 eV and the anion's p down by up to 0.6 in the five where those were compared, while another choice of orbitals often changes a share by 10 to 60% of itself."}, "notes": ["Our DFT code projects the states on free atoms' orbitals, made orthogonal by Löwdin's method, and our own script averages over energy, so counts and shares are approximate.", "A shell's centre is the mean energy of the middle 80% of its filled states, over all its element's atoms, and its marks are the means around their 10% and 90% points. Its count includes its share of the bonds, so a formally empty shell has one too.", "What a shell has below the lowest energy that is counted, as in the 2s bands of N, O and F, is left out, so its count can be short.", "Energies are from the valence-band top, and states are counted down to −12 eV. A shell may have gaps between its marks, so its centre is a mean and needn't be a level. Weight in a distant band can pull a mark far out, and the centre too.", "The U lowers the filled states of the shell that it acts on and raises the empty ones, so these figures depend on its size.", "The shares of the highest filled and the lowest empty state are means over any states that are degenerate with them. Those within 0.3 eV can differ, since a flatter band nearby can outweigh that state.", "The rest of the states lies in shells that aren't named, such as most elements' outer s, or in no orbital, as between the atoms. Most metals' empty p shells aren't projected on, so their neighbours' counts and shares take in part of that weight.", "The remaining notes are on the crystal's structure and ground state.", "In our tests on oxides of divalent Mn or Ni, the gap in r²SCAN with a U was mostly too narrow, by up to 1.8 eV.", "r²SCAN+U can choose the wrong magnetic order, or give one to a crystal that really has none."], "caution": "The crystal's structure or ground state is in some doubt; see the notes after the results.", "structure": {"cell": {"a": 7.664}, "sites": [["Mn", "4a", 0, 0, 0], ["N", "8c", 0.3268, 0.3268, 0.3268], ["O", "24d", 0.0534, 0.7168, 0.3172]], "relaxed_in": "r²SCAN+U (U = 1.7 eV on Mn)", "starting_structure": "a measured one from the Crystallography Open Database"}, "values": {"filled_shells": {"Mn 3d": {"electrons_per_atom": 5.1, "centre_eV": -2.33, "lower_mark_eV": -4.5, "upper_mark_eV": -0.4}, "N 2p": {"electrons_per_atom": 1.8, "centre_eV": -8.6, "lower_mark_eV": -9.1, "upper_mark_eV": -8.2}, "O 2p": {"electrons_per_atom": 4.5, "centre_eV": -4.1, "lower_mark_eV": -9.3, "upper_mark_eV": -1.4}}, "shares_within_0.3_eV_of_the_valence_band_top_percent": {"O 2p": 58, "Mn 3d": 40, "the rest": 2}, "shares_within_0.3_eV_of_the_conduction_band_bottom_percent": {"O 2p": 53, "N 2p": 36, "Mn 3d": 6, "the rest": 4}, "shares_of_the_highest_filled_state_percent": {"O 2p": 62, "Mn 3d": 36, "the rest": 2}, "shares_of_the_lowest_empty_state_percent": {"O 2p": 50, "N 2p": 35, "Mn 3d": 11, "the rest": 5}}, "ground_state": {"method": "r²SCAN+U", "program": "our DFT code", "energy_above_hull_meV_per_atom": 0, "magnetic_order": "antiferromagnetic"}, "notes_on_the_results": {"notes": ["The remaining notes are on the crystal's structure and ground state.", "Its volume ends 6% larger than in the measured structure from which it began, which is beyond the usual error."]}, "run_times": {"this_property": ["Our DFT code, r²SCAN+U single point with density of states (36 atoms, 4×4×4 k-mesh, 8×8×8 k-mesh for the density of states, spin-polarised): 10 min on 16 vCPUs (Intel Xeon)."]}}